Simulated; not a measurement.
{"material": "amorphous Al₈₄Hf₁₆ oxide", "family": "amorphous high-κ oxides", "design": {"base": "Al", "second": "Hf", "second_percent": 16, "third": null, "third_percent": 0, "fourth": null, "fourth_percent": 0, "nitrogen": 0}, "nominal_atomic_percent": {"Al": 32.56, "Hf": 6.2, "O": 61.24}, "method": "One cell of this glass, which learned potentials quenched from the melt and DFT then relaxed. One cell's values scatter about the glass's. Springs kept the hot anions from pairing. So fast a quench leaves more disorder than a real glass has, and the composition may really crystallise or unmix. VASP then calculated the cells in r²SCAN+rVV10 at one k-point, without spin. A learned potential proposes how the ions follow a strain or a field, and directions in which it slides are pinned. That can leave one cell's modulus a fifth too high. The moduli are Voigt's averages, an upper bound. Neighbours are counted within 1.32 times the cation's usual distance to its three nearest anions, and their means are over the cations. The mean bond length averages each kind of bond's median. The formation energy is from the elements' crystals and molecules, with no correction. The electrons' responses are plain r²SCAN's. The spectrum is of independent electrons on a finer mesh, with the empty bands raised by HSE06's shift. Tauc's line is fitted where α is 30,000 to 200,000 per cm, and no gap is given where it ends well below the cells' lowest transitions. The index is at 633 nm, from ε∞ in a finite field, with that spectrum's dispersion.", "check_against_measurements": {"summary": "Against measurements on dense films and bulk glasses of oxides and oxynitrides, this method's mean error, and its root-mean-square error in a change, were: density 1% low and 5% (45 cases); Young's modulus 18% low and 21% (29 cases); index 1% high and 3% (34 cases); dielectric constant κ 3% low and 37% (76 cases); Tauc gap 13% low and 23% (31 cases, and 1 with no value). Over amorphous materials of all sorts, they were 1% high and 2% for 50 bond lengths, and 1% high and 13% for 53 coordination numbers. No formation energy or thermal conductivity was compared.", "properties": {"density": {"bar": "met", "least_change_taken_as_resolved": "12%"}, "Young's modulus": {"bar": "missed, with an error in a change of 21% (23% among films), against a bar of 11% and 64% for predicting no change", "least_change_taken_as_resolved": "26%"}, "refractive index": {"bar": "missed, with an error in a change of 4.1% among films, against a bar of 3.5% and 19% for predicting no change", "least_change_taken_as_resolved": "7%"}, "dielectric constant κ": {"bar": "missed, with an error in a change of 37% (45% among films), against a bar of 15% and 90% for predicting no change", "least_change_taken_as_resolved": "57%"}, "Tauc gap": {"bar": "missed, with an error in a change of 23%, against a bar of 9% and 39% for predicting no change", "least_change_taken_as_resolved": "26%"}, "mean bond length": {"bar": "missed, with an error in a change of 2.7% among films, against a bar of 2% and 22% for predicting no change", "least_change_taken_as_resolved": "4%"}, "mean coordination number": {"bar": "missed, with an error in a change of 13% (15% among films), against a bar of 10% and 69% for predicting no change", "least_change_taken_as_resolved": "17%"}}}, "atoms_in_the_cell": {"Al": 32, "Hf": 6, "O": 60}, "density_g_per_cm3": 4.595, "youngs_modulus_gpa": 164.511, "mean_coordination": 4.842, "mean_bond_length_angstrom": 1.866, "formation_energy_ev_per_atom": -3.327, "static_dielectric_constant": 10.461, "refractive_index": 1.775, "tauc_gap_ev": 6.029, "bulk_modulus_gpa": 136.572, "shear_modulus_gpa": 63.311, "electronic_dielectric_constant": 3.096, "hse06_gap_between_levels_at_gamma_ev": 5.557, "failures": [], "structure_from_the_learned_potential": {"cubic_cell_side_angstrom": 10.15, "positions_angstrom": {"Al": [[3.912, 9.813, 2.153], [10.114, 6.591, 4.855], [9.615, 0.822, 7.971], [7.752, 8.757, 2.481], [0.393, 4.18, 7.218], [9.834, 6.925, 2.0], [4.394, 5.299, 6.171], [6.585, 0.49, 7.453], [2.604, 3.209, 4.853], [2.723, 8.52, 8.456], [2.945, 6.396, 4.244], [4.766, 6.519, 9.016], [0.153, 1.563, 5.003], [7.526, 6.339, 7.22], [2.624, 4.221, 2.025], [5.045, 6.667, 1.918], [8.591, 1.314, 0.908], [5.298, 9.624, 9.524], [0.174, 4.735, 0.117], [7.479, 6.168, 3.354], [6.691, 0.907, 3.222], [1.347, 0.282, 0.25], [0.94, 9.809, 2.639], [2.913, 4.604, 9.123], [5.602, 7.9, 6.142], [8.416, 8.476, 9.477], [10.097, 7.508, 7.598], [5.292, 3.615, 3.4], [8.277, 9.025, 5.485], [2.241, 7.375, 0.947], [4.327, 0.323, 5.0], [7.909, 3.173, 8.423]], "Hf": [[7.331, 3.392, 5.619], [2.517, 1.645, 7.446], [4.796, 2.353, 10.064], [9.632, 3.823, 3.165], [7.061, 4.378, 0.922], [1.594, 9.09, 5.724]], "O": [[5.538, 9.68, 6.127], [2.005, 8.86, 9.991], [1.603, 7.328, 4.761], [2.91, 9.788, 7.203], [5.511, 4.327, 5.239], [5.05, 0.268, 3.371], [8.407, 2.847, 1.794], [1.093, 2.712, 4.01], [9.381, 2.851, 7.365], [3.104, 6.326, 9.866], [7.503, 4.636, 7.245], [2.929, 4.933, 5.221], [4.014, 5.283, 7.876], [4.387, 6.953, 5.293], [5.132, 0.885, 8.492], [8.879, 7.451, 3.551], [8.488, 1.495, 9.305], [9.772, 8.182, 5.937], [8.697, 4.306, 9.717], [3.245, 5.914, 2.526], [5.709, 2.951, 1.684], [0.646, 6.364, 0.604], [1.088, 8.119, 2.226], [0.913, 3.868, 1.527], [1.179, 1.254, 8.982], [8.865, 2.427, 4.601], [3.006, 9.489, 4.395], [3.485, 2.901, 8.563], [1.655, 3.205, 6.462], [3.53, 3.339, 3.281], [9.798, 9.192, 8.61], [10.078, 0.439, 1.323], [7.307, 7.498, 5.753], [7.366, 0.28, 1.697], [5.987, 5.193, 2.763], [3.555, 1.803, 5.583], [0.467, 5.56, 3.473], [8.215, 4.934, 4.429], [6.438, 7.567, 2.718], [6.378, 3.368, 9.436], [2.329, 0.42, 1.83], [4.394, 8.286, 8.896], [1.671, 7.635, 7.428], [8.215, 0.078, 6.777], [6.863, 2.198, 7.129], [5.754, 6.066, 0.32], [8.641, 8.125, 1.05], [3.93, 8.101, 1.678], [4.688, 0.408, 0.719], [10.029, 5.764, 6.514], [7.668, 9.764, 4.017], [5.863, 6.827, 7.561], [8.598, 7.018, 8.43], [3.455, 3.847, 0.546], [6.344, 2.35, 4.107], [8.512, 5.512, 1.93], [6.927, 9.294, 9.001], [1.157, 4.518, 8.798], [0.349, 10.125, 4.216], [0.671, 0.759, 6.514]]}}, "structure_relaxed_by_dft": {"cubic_cell_side_angstrom": 10.151, "positions_angstrom": {"Al": [[3.905, 9.807, 2.167], [10.112, 6.594, 4.854], [9.622, 0.827, 7.969], [7.749, 8.756, 2.479], [0.401, 4.18, 7.222], [9.839, 6.925, 2.004], [4.394, 5.3, 6.174], [6.586, 0.493, 7.452], [2.609, 3.203, 4.861], [2.724, 8.526, 8.446], [2.942, 6.396, 4.247], [4.758, 6.519, 9.015], [0.146, 1.568, 5.007], [7.517, 6.338, 7.227], [2.623, 4.218, 2.034], [5.035, 6.662, 1.918], [8.587, 1.315, 0.904], [5.3, 9.624, 9.528], [0.172, 4.736, 0.113], [7.475, 6.167, 3.348], [6.695, 0.919, 3.21], [1.35, 0.286, 0.247], [0.937, 9.812, 2.635], [2.917, 4.599, 9.131], [5.602, 7.901, 6.144], [8.421, 8.478, 9.478], [10.096, 7.509, 7.594], [5.289, 3.614, 3.407], [8.278, 9.036, 5.481], [2.236, 7.383, 0.939], [4.334, 0.318, 4.992], [7.913, 3.17, 8.427]], "Hf": [[7.332, 3.394, 5.622], [2.537, 1.643, 7.448], [4.793, 2.347, 10.078], [9.629, 3.825, 3.16], [7.053, 4.374, 0.923], [1.596, 9.093, 5.712]], "O": [[5.542, 9.681, 6.126], [2.01, 8.866, 9.982], [1.601, 7.329, 4.758], [2.917, 9.786, 7.187], [5.508, 4.333, 5.233], [5.06, 0.269, 3.366], [8.4, 2.837, 1.803], [1.089, 2.724, 4.023], [9.386, 2.848, 7.365], [3.103, 6.325, 9.868], [7.504, 4.636, 7.254], [2.931, 4.932, 5.222], [4.014, 5.274, 7.878], [4.381, 6.957, 5.298], [5.126, 0.885, 8.49], [8.875, 7.449, 3.549], [8.495, 1.501, 9.303], [9.773, 8.189, 5.933], [8.696, 4.303, 9.723], [3.253, 5.904, 2.537], [5.707, 2.942, 1.695], [0.647, 6.362, 0.604], [1.087, 8.123, 2.222], [0.911, 3.87, 1.526], [1.183, 1.256, 8.975], [8.857, 2.427, 4.597], [3.012, 9.487, 4.369], [3.484, 2.902, 8.582], [1.668, 3.203, 6.472], [3.528, 3.333, 3.287], [9.798, 9.192, 8.606], [10.076, 0.441, 1.317], [7.31, 7.509, 5.765], [7.363, 0.276, 1.685], [5.987, 5.187, 2.759], [3.555, 1.794, 5.577], [0.462, 5.571, 3.461], [8.207, 4.935, 4.429], [6.435, 7.563, 2.708], [6.383, 3.351, 9.442], [2.326, 0.416, 1.823], [4.394, 8.288, 8.892], [1.671, 7.641, 7.421], [8.219, 0.079, 6.781], [6.866, 2.199, 7.133], [5.749, 6.064, 0.316], [8.64, 8.12, 1.05], [3.921, 8.096, 1.682], [4.683, 0.401, 0.726], [10.04, 5.761, 6.512], [7.672, 9.771, 4.009], [5.854, 6.825, 7.559], [8.595, 7.022, 8.428], [3.467, 3.857, 0.56], [6.341, 2.351, 4.117], [8.511, 5.509, 1.933], [6.93, 9.298, 9.002], [1.159, 4.518, 8.802], [0.355, 10.133, 4.217], [0.677, 0.762, 6.513]]}}, "run_times": ["melt and quench on the learned potential PET-MAD-S 1.6, 6 runs (98 atoms): 6,262 to 6,915 s each on 4 vCPUs (AMD EPYC).", "r²SCAN+rVV10 relaxation in VASP, 6 runs (98 atoms): 182 to 388 s each on 16 vCPUs (AMD EPYC, Intel Xeon).", "r²SCAN response to a field in VASP, 4 runs (98 atoms): 482 to 893 s each on 16 vCPUs (AMD EPYC).", "r²SCAN+rVV10 force constants in VASP, 4 runs (98 atoms): 388 to 671 s each on 16 vCPUs (AMD EPYC, Intel Xeon).", "r²SCAN+rVV10 elastic constants in VASP, 6 runs (98 atoms): 420 to 745 s each on 16 vCPUs (AMD EPYC, Intel Xeon).", "HSE06 levels in VASP, 4 runs (98 atoms): 98 to 168 s each on 16 vCPUs (AMD EPYC, Intel Xeon).", "r²SCAN optical spectrum in VASP, 4 runs (98 atoms): 250 to 460 s each on 16 vCPUs (AMD EPYC)."]}